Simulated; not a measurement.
{"material": "Co₂Si on 6H-SiC(000-1)", "family": "contacts to silicon carbide", "design": {"semiconductor": "6H-SiC", "face": "(000-1)", "contact": "Co2Si"}, "name": "Co₂Si on 6H-SiC(000-1)", "semiconductor": "6H-SiC", "semiconductor_face": "(000-1)", "contact": "Co2Si", "contact_structure": "Co₂Si type", "contact_space_group": "Pnma", "spin": "collinear, started from parallel moments", "terminating_element": null, "segregated_element": null, "method": "Periodic cells of alternating semiconductor and contact, each with two interfaces and its own orientation of the contact, which takes the strain. The learned potential PET-MAD chose each cell's endings and arrangement. Our DFT code then relaxed all but the semiconductor's middle in r²SCAN (PAW, 480 eV). A barrier joins r²SCAN's Fermi level to the bulk's HSE06 band edges through the electrostatic potential in that middle, with spin–orbit coupling in the valence edge. It is the named face's, and the interface energy is the mean of that face's and the opposite one's. The interface energy is against the bulk semiconductor and the strained contact, whose strain energy is r²SCAN's, at the chemical potentials given, which are in the middle of any range that is left free, and against the pure element for any added atoms. What any stress in that crystal adds to their difference is taken out. The comparison with measurements doesn't test that strain energy. The interface energy with no reservoir has each cell at the potentials that favour it least, of those that the two crystals allow. A relaxation has settled once its forces are under 0.12 eV/Å and the next step promises under 0.03 eV, or once they are under 0.35 eV/Å and two steps have gained under 0.03 eV.", "check_against_measurements": {"summary": "This method failed its comparison with measurements on such contacts. Against 8 published barriers of cleanly laid or reacted contacts on bare 6H-SiC, it was 0.39 eV off (root mean square), and 0.18 eV too high on average. Seven more, on oxygen-covered 3C-SiC, were 0.71 eV too low. Over all 15, the difference between two contacts was 0.51 eV off, which is worse than the 0.41 eV of predicting none, and had the right sign in only 12 of 23 pairs that differ by 0.2 eV or more. Most compounds, and interface energies, are unchecked. The calculated gaps are 0.11 to 0.14 eV under the measured ones in Hara's thesis (Kyoto University). So these values are this method's, and aren't known to be a real contact's.", "properties": {}}, "notes": ["with one cell, the barrier is that of the arrangement found, and another search could give a different one", "on this polar face the barrier is rough, as the potential's slope in the semiconductor's middle is followed in a straight line to the face", "every interface is clean and at 0 K; the search lets the outer 3 to 4 Å of each crystal mix, which for a reactive metal can take up most or all of the contact, as that may be only 11 Å thick", "the search is short and can miss the lowest arrangement, and the barriers have no image lowering or band bending", "the k-mesh is shifted to leave out the zone's centre, so states at a band's very edge aren't sampled; a negative barrier means that the Fermi level lies in the band, and its size is rough", "VASP supplied the band edges' small steps from the k-mesh to the true extrema, and the spin–orbit shift", "the search could add or remove outer atoms, so the element that meets the contact needn't be the one that usually ends this face"], "electron_barrier_eV": 1.26, "hole_barrier_eV": 1.65, "hse06_band_gap_eV": 2.91, "interface_energy_J_per_m2": 1.87, "interface_energy_with_no_reservoir_J_per_m2": 2.22, "values_are": "means over the cells", "cells_without_a_result": 0, "barrier_standard_error_eV": 0.27, "barrier_standard_error_is": "from the 0.27 eV by which such a contact's cells usually scatter", "chemical_potentials_against_the_elements_eV": {"Si": -0.36, "C": -0.36, "Co": -0.32}, "cells": [{"contact_face": "(011)", "contact_strains_percent": [1.3, -4.9], "area_angstrom2": 73.8, "formula": "C72Co64Si113", "electron_barrier_eV": 1.26, "hole_barrier_eV": 1.65, "interface_energy_J_per_m2": 1.87, "rough_electron_barrier_at_the_opposite_face_eV": 1.32, "k_mesh": [4, 4, 1], "largest_force_eV_per_angstrom": 0.117, "relaxation_settled": true, "thickest_mixed_layer_angstrom": 1.2, "contact_atoms": 96, "contact_atoms_over_3.6_angstrom_from_the_semiconductors": 63, "structure_from_the_learned_potential": {"lattice_angstrom": [[9.23, 0.0, 0.0], [4.615, 7.993, 0.0], [2.233, 0.411, 35.613]], "species": ["Co", "Co", "Co", "Co", "Co", "Co", "Co", "Co", "Co", "Co", "Co", "Co", "Co", "Co", "Si", "Si", "Si", "Si", "Co", "Co", "Si", "Co", "Si", "Si", "Si", "Co", "Co", "Co", "Co", "Si", "Si", "Si", "Si", "Si", "Si", "Si", "Si", "Si", "C", "C", "C", "C", "C", "C", "C", "C", "C", "Si", "Si", "Si", "Si", "Si", "Si", "Si", "Si", "Si", "C", "C", "C", "C", "C", "C", "C", "C", "C", "Si", "Si", "Si", "Si", "Si", "Si", "Si", "Si", "Si", "C", "C", "C", "C", "C", "C", "C", "C", "C", "Si", "Si", "Si", "Si", "Si", "Si", "Si", "Si", "Si", "C", "C", "C", "C", "C", "C", "C", "C", "C", "Si", "Si", "Si", "Si", "Si", "Si", "Si", "Si", "Si", "C", "C", "C", "C", "C", "C", "C", "C", "C", "Si", "Si", "Si", "Si", "Si", "Si", "Si", "Si", "Si", "C", "C", "C", "C", "C", "C", "C", "C", "C", "Si", "Si", "Si", "Si", "Si", "Si", "Si", "Si", "Si", "C", "C", "C", "C", "C", "C", "C", "C", "C", "Si", "Si", "Si", "Si", "Si", "Si", "Si", "Si", "Si", "C", "C", "C", "C", "C", "C", "C", "C", "C", "Si", "Si", "Si", "Si", "Si", "Si", "Co", "Si", "Si", "Co", "Co", "Si", "Co", "Co", "Co", "Co", "Co", "Co", "Co", "Co", "Si", "Si", "Si", "Si", "Si", "Si", "Si", "Si", "Co", "Co", "Co", "Co", "Co", "Co", "Co", "Co", "Co", "Co", "Co", "Co", "Co", "Co", "Co", "Co", "Si", "Si", "Si", "Si", "Si", "Si", "Si", "Si", "Co", "Co", "Co", "Co", "Co", "Co", "Co", "Co", "Co", "Co", "Co", "Co", "Co", "Co", "Co", "Co", "Si", "Si", "Si", "Si", "Si", "Si", "Si", "Si"], "cartesian_positions_angstrom": [[9.809, 5.328, -15.843], [2.9, 1.323, -15.835], [6.004, 3.878, -15.813], [12.939, 7.85, -15.797], [7.583, 5.94, -14.851], [9.879, 1.946, -14.818], [5.302, 1.465, -14.8], [8.267, 3.678, -14.82], [12.136, 5.418, -14.698], [5.976, 7.697, -14.752], [3.878, 3.291, -14.637], [10.792, 7.294, -14.563], [5.343, 5.365, -13.903], [7.652, 1.371, -13.891], [9.671, 5.275, -13.589], [2.672, 1.292, -13.587], [13.051, 7.263, -13.556], [6.157, 3.236, -13.547], [11.055, 3.476, -12.932], [8.831, 7.266, -12.81], [6.626, 6.88, -12.752], [7.584, 4.777, -12.728], [8.854, 2.939, -12.739], [6.031, 0.567, -12.649], [3.804, 4.423, -12.622], [0.588, 0.894, -12.572], [4.347, 2.117, -12.431], [11.266, 6.185, -12.18], [4.669, 6.308, -11.703], [10.796, 4.328, -10.551], [9.145, 7.109, -10.518], [7.678, 4.448, -10.487], [9.237, 1.747, -10.435], [3.184, 1.82, -10.408], [6.029, 1.771, -10.397], [12.288, 7.16, -10.355], [4.611, 4.44, -10.286], [6.184, 7.142, -10.26], [10.728, 6.178, -9.936], [9.227, 3.537, -9.816], [7.653, 0.928, -9.799], [1.595, 0.939, -9.775], [6.152, 3.55, -9.767], [7.685, 6.203, -9.727], [3.073, 3.567, -9.702], [4.598, 0.827, -9.674], [4.599, 6.257, -9.681], [10.767, 6.201, -7.949], [9.234, 3.551, -7.917], [7.681, 0.904, -7.889], [6.154, 3.55, -7.87], [7.694, 6.213, -7.861], [1.555, 0.91, -7.864], [3.074, 3.557, -7.845], [4.608, 0.867, -7.835], [4.614, 6.233, -7.828], [9.242, 5.325, -7.278], [10.778, 7.969, -7.269], [7.696, 2.672, -7.259], [9.231, 0.026, -7.256], [12.296, 5.342, -7.255], [10.763, 2.675, -7.241], [6.151, 5.327, -7.237], [4.618, 2.659, -7.235], [7.682, 7.986, -7.222], [0.001, 0.011, -5.354], [1.536, 2.668, -5.349], [3.071, 5.335, -5.354], [3.074, -0.002, -5.34], [4.618, 2.664, -5.347], [6.155, 5.327, -5.346], [6.159, -0.01, -5.362], [7.694, 2.668, -5.359], [9.238, 5.328, -5.366], [7.69, 0.89, -4.725], [9.23, 3.555, -4.722], [10.767, 6.216, -4.72], [1.538, 0.892, -4.715], [3.078, 3.556, -4.721], [4.614, 6.222, -4.725], [4.62, 0.884, -4.722], [6.156, 3.552, -4.717], [7.696, 6.212, -4.721], [7.692, 0.888, -2.831], [9.23, 3.553, -2.831], [10.768, 6.217, -2.831], [1.538, 0.888, -2.831], [3.077, 3.553, -2.831], [4.615, 6.217, -2.831], [4.615, 0.888, -2.831], [6.153, 3.553, -2.831], [7.692, 6.217, -2.831], [6.153, 1.776, -2.204], [7.692, 4.441, -2.204], [9.23, 7.105, -2.204], [9.23, 1.776, -2.204], [10.768, 4.441, -2.204], [12.307, 7.105, -2.204], [3.077, 1.776, -2.204], [4.615, 4.441, -2.204], [6.153, 7.105, -2.204], [6.153, 1.776, -0.317], [7.692, 4.441, -0.317], [9.23, 7.105, -0.317], [9.23, 1.776, -0.317], [10.768, 4.441, -0.317], [12.307, 7.105, -0.317], [3.077, 1.776, -0.317], [4.615, 4.441, -0.317], [6.153, 7.105, -0.317], [0.0, 0.0, 0.307], [1.538, 2.664, 0.307], [3.077, 5.329, 0.307], [3.077, 0.0, 0.307], [4.615, 2.664, 0.307], [6.153, 5.329, 0.307], [6.153, 0.0, 0.307], [7.692, 2.664, 0.307], [9.23, 5.329, 0.307], [0.0, 0.0, 2.2], [1.538, 2.664, 2.2], [3.077, 5.329, 2.2], [3.077, 0.0, 2.2], [4.615, 2.664, 2.2], [6.153, 5.329, 2.2], [6.153, 0.0, 2.2], [7.692, 2.664, 2.2], [9.23, 5.329, 2.2], [6.153, 1.776, 2.831], [7.692, 4.441, 2.831], [9.23, 7.105, 2.831], [9.23, 1.776, 2.831], [10.768, 4.441, 2.831], [12.307, 7.105, 2.831], [3.077, 1.776, 2.831], [4.615, 4.441, 2.831], [6.153, 7.105, 2.831], [6.155, 1.771, 4.722], [7.698, 4.435, 4.716], [9.232, 7.106, 4.708], [9.231, 1.773, 4.722], [10.769, 4.442, 4.71], [12.311, 7.108, 4.725], [3.066, 1.776, 4.711], [4.619, 4.448, 4.721], [6.144, 7.095, 4.72], [7.698, 0.896, 5.382], [9.23, 3.547, 5.356], [10.77, 6.22, 5.322], [1.532, 0.868, 5.351], [3.084, 3.555, 5.314], [4.609, 6.221, 5.386], [4.6, 0.892, 5.34], [6.162, 3.542, 5.354], [7.695, 6.218, 5.332], [7.713, 6.213, 7.203], [4.586, 0.904, 7.215], [3.083, 3.597, 7.189], [10.795, 6.193, 7.203], [6.168, 3.532, 7.238], [1.528, 0.86, 7.239], [9.248, 3.543, 7.249], [7.701, 0.904, 7.289], [4.56, 6.207, 7.312], [1.581, 2.633, 7.759], [6.125, 0.004, 7.775], [6.162, 5.322, 7.794], [9.242, 5.335, 7.811], [4.604, 2.68, 7.854], [7.688, 7.974, 7.883], [12.27, 5.314, 7.899], [9.224, 0.007, 7.966], [7.71, 2.681, 7.967], [1.95, 2.732, 9.565], [5.996, 0.015, 9.584], [6.362, 5.255, 9.592], [9.553, 5.355, 9.667], [4.528, 2.798, 9.755], [7.618, 7.924, 9.777], [11.755, 4.922, 9.859], [9.218, 0.105, 9.905], [7.742, 2.832, 9.917], [9.89, 3.51, 11.053], [5.964, 1.629, 11.053], [4.101, 5.768, 11.1], [7.933, 4.877, 11.07], [1.659, 1.162, 11.077], [11.951, 7.436, 11.131], [9.246, 7.157, 11.146], [6.338, 6.709, 11.154], [5.48, 4.118, 11.23], [8.493, 1.602, 11.705], [3.106, 3.267, 11.759], [10.768, 5.337, 12.1], [3.806, 1.15, 12.105], [7.137, 3.216, 12.397], [4.787, 7.653, 12.409], [7.968, 6.164, 13.024], [10.412, 2.256, 13.044], [6.691, 0.594, 13.058], [4.335, 4.599, 13.261], [9.026, 4.045, 13.301], [5.206, 2.552, 13.298], [2.165, 0.047, 13.348], [12.293, 6.502, 13.376], [4.56, 0.222, 14.031], [11.445, 4.24, 14.115], [6.66, 4.551, 14.178], [8.988, 0.594, 14.29], [7.485, 2.331, 14.46], [5.243, 6.378, 14.492], [9.98, 6.063, 14.324], [3.065, 2.063, 14.387], [6.787, 0.012, 15.294], [4.506, 4.005, 15.388], [7.629, 6.607, 15.282], [9.916, 2.63, 15.298], [12.277, 5.92, 15.527], [5.356, 1.911, 15.464], [8.546, 4.41, 15.473], [1.66, 0.415, 15.506], [9.588, 7.036, 16.382], [2.653, 3.042, 16.4], [5.885, 5.489, 16.456], [8.158, 1.484, 16.462], [6.722, 3.427, 16.582], [4.423, 7.431, 16.598], [10.536, 4.832, 16.53], [3.636, 0.84, 16.548], [6.054, 1.108, 17.478], [3.757, 5.106, 17.508], [8.175, 5.416, 17.463], [1.254, 1.422, 17.478], [8.99, 3.22, 17.649], [6.694, 7.221, 17.655], [11.467, 6.915, 17.661], [4.545, 2.915, 17.683], [8.309, 0.823, 18.639], [5.999, 4.851, 18.658], [9.146, 7.504, 18.593], [2.226, 3.497, 18.603], [4.623, 6.764, 18.801], [6.92, 2.778, 18.766], [10.06, 5.293, 18.722], [3.139, 1.295, 18.74], [11.111, 7.958, 19.791], [4.173, 3.953, 19.797], [7.4, 6.368, 19.608], [9.679, 2.349, 19.603]]}, "structure_relaxed_in_r2scan": {"lattice_angstrom": [[9.23, 0.0, 0.0], [4.615, 7.993, 0.0], [2.237, 0.466, 35.748]], "species": ["Co", "Co", "Co", "Co", "Co", "Co", "Co", "Co", "Co", "Co", "Co", "Co", "Co", "Co", "Si", "Si", "Si", "Si", "Co", "Co", "Si", "Co", "Si", "Si", "Si", "Co", "Co", "Co", "Co", "Si", "Si", "Si", "Si", "Si", "Si", "Si", "Si", "Si", "C", "C", "C", "C", "C", "C", "C", "C", "C", "Si", "Si", "Si", "Si", "Si", "Si", "Si", "Si", "Si", "C", "C", "C", "C", "C", "C", "C", "C", "C", "Si", "Si", "Si", "Si", "Si", "Si", "Si", "Si", "Si", "C", "C", "C", "C", "C", "C", "C", "C", "C", "Si", "Si", "Si", "Si", "Si", "Si", "Si", "Si", "Si", "C", "C", "C", "C", "C", "C", "C", "C", "C", "Si", "Si", "Si", "Si", "Si", "Si", "Si", "Si", "Si", "C", "C", "C", "C", "C", "C", "C", "C", "C", "Si", "Si", "Si", "Si", "Si", "Si", "Si", "Si", "Si", "C", "C", "C", "C", "C", "C", "C", "C", "C", "Si", "Si", "Si", "Si", "Si", "Si", "Si", "Si", "Si", "C", "C", "C", "C", "C", "C", "C", "C", "C", "Si", "Si", "Si", "Si", "Si", "Si", "Si", "Si", "Si", "C", "C", "C", "C", "C", "C", "C", "C", "C", "Si", "Si", "Si", "Si", "Si", "Si", "Co", "Si", "Si", "Co", "Co", "Si", "Co", "Co", "Co", "Co", "Co", "Co", "Co", "Co", "Si", "Si", "Si", "Si", "Si", "Si", "Si", "Si", "Co", "Co", "Co", "Co", "Co", "Co", "Co", "Co", "Co", "Co", "Co", "Co", "Co", "Co", "Co", "Co", "Si", "Si", "Si", "Si", "Si", "Si", "Si", "Si", "Co", "Co", "Co", "Co", "Co", "Co", "Co", "Co", "Co", "Co", "Co", "Co", "Co", "Co", "Co", "Co", "Si", "Si", "Si", "Si", "Si", "Si", "Si", "Si"], "cartesian_positions_angstrom": [[9.795, 5.334, -15.929], [2.884, 1.32, -15.938], [6.032, 3.831, -15.803], [12.97, 7.79, -15.776], [7.558, 5.89, -14.89], [9.895, 1.898, -14.832], [5.206, 1.374, -14.754], [8.313, 3.656, -14.862], [12.06, 5.345, -14.642], [6.047, 7.684, -14.777], [3.892, 3.276, -14.67], [10.834, 7.278, -14.621], [5.344, 5.364, -13.915], [7.671, 1.38, -13.915], [9.67, 5.306, -13.648], [2.722, 1.319, -13.653], [13.053, 7.29, -13.517], [6.168, 3.212, -13.549], [11.029, 3.487, -12.939], [8.822, 7.31, -12.856], [6.629, 6.852, -12.764], [7.594, 4.764, -12.737], [8.832, 2.918, -12.741], [6.058, 0.585, -12.632], [3.821, 4.395, -12.619], [0.642, 0.933, -12.515], [4.336, 2.117, -12.412], [11.249, 6.227, -12.202], [4.675, 6.295, -11.707], [10.794, 4.342, -10.519], [9.156, 7.114, -10.514], [7.68, 4.447, -10.491], [9.219, 1.762, -10.408], [3.186, 1.826, -10.434], [6.044, 1.766, -10.388], [12.283, 7.152, -10.353], [4.615, 4.427, -10.293], [6.188, 7.13, -10.265], [10.725, 6.178, -9.889], [9.223, 3.548, -9.795], [7.658, 0.921, -9.779], [1.592, 0.934, -9.795], [6.158, 3.545, -9.77], [7.692, 6.204, -9.731], [3.074, 3.566, -9.701], [4.603, 0.829, -9.68], [4.607, 6.246, -9.695], [10.76, 6.202, -7.93], [9.231, 3.556, -7.902], [7.68, 0.9, -7.878], [6.153, 3.55, -7.873], [7.696, 6.214, -7.861], [1.558, 0.912, -7.872], [3.072, 3.558, -7.843], [4.607, 0.866, -7.837], [4.614, 6.23, -7.836], [9.236, 5.326, -7.259], [10.775, 7.972, -7.256], [7.693, 2.67, -7.251], [9.235, 0.022, -7.258], [12.298, 5.342, -7.249], [10.762, 2.674, -7.236], [6.151, 5.326, -7.239], [4.615, 2.659, -7.235], [7.68, 7.988, -7.222], [0.001, 0.01, -5.355], [1.535, 2.667, -5.347], [3.07, 5.336, -5.352], [3.071, -0.002, -5.341], [4.616, 2.664, -5.348], [6.153, 5.326, -5.348], [6.157, -0.01, -5.356], [7.692, 2.667, -5.355], [9.234, 5.328, -5.358], [7.69, 0.89, -4.723], [9.228, 3.554, -4.719], [10.766, 6.215, -4.716], [1.537, 0.892, -4.713], [3.076, 3.556, -4.72], [4.614, 6.222, -4.723], [4.617, 0.885, -4.72], [6.154, 3.552, -4.716], [7.693, 6.214, -4.718], [7.692, 0.888, -2.831], [9.23, 3.553, -2.831], [10.768, 6.217, -2.831], [1.538, 0.888, -2.831], [3.077, 3.553, -2.831], [4.615, 6.217, -2.831], [4.615, 0.888, -2.831], [6.153, 3.553, -2.831], [7.692, 6.217, -2.831], [6.153, 1.776, -2.204], [7.692, 4.441, -2.204], [9.23, 7.105, -2.204], [9.23, 1.776, -2.204], [10.768, 4.441, -2.204], [12.307, 7.105, -2.204], [3.077, 1.776, -2.204], [4.615, 4.441, -2.204], [6.153, 7.105, -2.204], [6.153, 1.776, -0.317], [7.692, 4.441, -0.317], [9.23, 7.105, -0.317], [9.23, 1.776, -0.317], [10.768, 4.441, -0.317], [12.307, 7.105, -0.317], [3.077, 1.776, -0.317], [4.615, 4.441, -0.317], [6.153, 7.105, -0.317], [0.0, 0.0, 0.307], [1.538, 2.664, 0.307], [3.077, 5.329, 0.307], [3.077, 0.0, 0.307], [4.615, 2.664, 0.307], [6.153, 5.329, 0.307], [6.153, 0.0, 0.307], [7.692, 2.664, 0.307], [9.23, 5.329, 0.307], [0.0, 0.0, 2.2], [1.538, 2.664, 2.2], [3.077, 5.329, 2.2], [3.077, 0.0, 2.2], [4.615, 2.664, 2.2], [6.153, 5.329, 2.2], [6.153, 0.0, 2.2], [7.692, 2.664, 2.2], [9.23, 5.329, 2.2], [6.153, 1.776, 2.831], [7.692, 4.441, 2.831], [9.23, 7.105, 2.831], [9.23, 1.776, 2.831], [10.768, 4.441, 2.831], [12.307, 7.105, 2.831], [3.077, 1.776, 2.831], [4.615, 4.441, 2.831], [6.153, 7.105, 2.831], [6.154, 1.771, 4.721], [7.697, 4.435, 4.718], [9.23, 7.102, 4.71], [9.23, 1.77, 4.726], [10.767, 4.441, 4.711], [12.31, 7.105, 4.728], [3.067, 1.772, 4.71], [4.614, 4.446, 4.721], [6.145, 7.094, 4.722], [7.696, 0.893, 5.379], [9.228, 3.545, 5.356], [10.767, 6.218, 5.322], [1.533, 0.866, 5.348], [3.078, 3.55, 5.303], [4.609, 6.22, 5.382], [4.602, 0.886, 5.332], [6.16, 3.544, 5.343], [7.694, 6.214, 5.338], [7.713, 6.206, 7.217], [4.592, 0.893, 7.206], [3.072, 3.589, 7.176], [10.796, 6.185, 7.206], [6.161, 3.536, 7.223], [1.528, 0.855, 7.237], [9.242, 3.544, 7.254], [7.695, 0.901, 7.288], [4.559, 6.203, 7.311], [1.569, 2.628, 7.757], [6.126, -0.006, 7.785], [6.156, 5.317, 7.803], [9.249, 5.33, 7.827], [4.598, 2.674, 7.81], [7.693, 7.972, 7.884], [12.267, 5.296, 7.878], [9.222, 0.01, 7.96], [7.694, 2.68, 7.956], [1.941, 2.72, 9.561], [6.0, 0.016, 9.598], [6.349, 5.232, 9.609], [9.584, 5.336, 9.684], [4.511, 2.806, 9.685], [7.642, 7.922, 9.781], [11.83, 4.885, 9.883], [9.218, 0.12, 9.892], [7.66, 2.845, 9.906], [9.918, 3.526, 11.102], [5.893, 1.618, 11.068], [4.188, 5.857, 11.041], [7.918, 4.862, 11.056], [1.657, 1.159, 11.087], [11.957, 7.438, 11.139], [9.272, 7.151, 11.17], [6.364, 6.73, 11.143], [5.385, 4.082, 11.22], [8.474, 1.628, 11.691], [3.077, 3.239, 11.788], [10.914, 5.373, 12.061], [3.797, 1.11, 12.131], [7.092, 3.223, 12.368], [4.802, 7.695, 12.416], [7.931, 6.175, 13.018], [10.384, 2.243, 13.079], [6.665, 0.604, 13.065], [4.287, 4.63, 13.259], [8.994, 4.052, 13.296], [5.182, 2.568, 13.317], [2.15, 0.065, 13.38], [12.318, 6.56, 13.424], [4.522, 0.24, 14.145], [11.405, 4.254, 14.149], [6.607, 4.523, 14.236], [8.978, 0.598, 14.348], [7.539, 2.372, 14.44], [5.285, 6.4, 14.516], [9.996, 6.118, 14.216], [3.081, 2.11, 14.398], [6.809, 0.055, 15.325], [4.508, 4.036, 15.406], [7.649, 6.612, 15.304], [9.936, 2.651, 15.348], [12.276, 5.948, 15.559], [5.383, 1.958, 15.502], [8.565, 4.431, 15.511], [1.68, 0.432, 15.558], [9.606, 7.048, 16.394], [2.659, 3.065, 16.448], [5.88, 5.508, 16.515], [8.161, 1.516, 16.515], [6.745, 3.437, 16.623], [4.425, 7.446, 16.643], [10.528, 4.867, 16.583], [3.642, 0.856, 16.588], [6.049, 1.125, 17.538], [3.743, 5.123, 17.565], [8.153, 5.418, 17.534], [1.232, 1.416, 17.565], [9.042, 3.259, 17.725], [6.732, 7.253, 17.723], [11.504, 6.954, 17.684], [4.592, 2.954, 17.704], [8.32, 0.86, 18.731], [6.021, 4.881, 18.736], [9.163, 7.528, 18.623], [2.248, 3.517, 18.654], [4.653, 6.792, 18.864], [6.956, 2.807, 18.838], [10.066, 5.313, 18.787], [3.142, 1.311, 18.806], [11.073, 7.982, 19.841], [4.148, 3.994, 19.853], [7.453, 6.389, 19.7], [9.721, 2.362, 19.7]]}}], "notes_on_the_results": {"notes": ["the search could add or remove atoms at the chemical potentials given, as if from a reservoir, and the interface energy includes what that gained; had the two crystals been their only source, with pure elements left over, the same cells would give 2.22 J/m², or less if those elements reacted in turn", "the learned potential has no spin; in r²SCAN the moments were started parallel, and some may have turned over; no other start was tried, though another order may lie lower, and the real crystal may be antiferromagnetic or nonmagnetic"]}, "run_times": ["structure search with the learned potential PET-MAD (249 atoms): 1,498 s on 16 vCPUs (AMD EPYC).", "r²SCAN relaxation in our DFT code (249 atoms): 2,271 s on 16 vCPUs (AMD EPYC).", "r²SCAN single point in our DFT code (249 atoms): 8,856 s on 60 vCPUs (Intel Xeon).", "r²SCAN relaxation of the bulk contact, strained and unstrained, in our DFT code (12 atoms): 564 s on 4 vCPUs (Intel Xeon)."]}